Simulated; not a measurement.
{"formula": "CsAg2MnCl6", "space_group": "P-1", "property": "electric field gradients and quadrupole couplings", "method": {"name": "r²SCAN+U+rVV10 (U = 1.7 eV on Mn)", "program": "dft", "known_error": "In our tests on 74 crystals, none a known magnet or with a U, 83 quadrupole couplings lay typically 10% from the measured ones, but small ones can be far off, and in four salts with nearly degenerate d orbitals Fe's Mössbauer splittings were mostly 1.6 to 3 times too large."}, "notes": ["The gradients are for atoms at rest. Vzz is the tensor's principal value of largest size. A coupling is the size of eQVzz/h, for the isotope's tabulated quadrupole moment Q (Stone, IAEA, INDC(NDS)-0833, 2021). A site's number counts its element's sites in the structure's order.", "The gradients are those of the magnetic state, whose order, uneven filling of the orbitals or slight distortion can give a site a gradient or an asymmetry that the structure's symmetry forbids. Where it makes a site's atoms differ, the largest is given. An NQR line leaves out the hyperfine field of that order, which would split it.", "The remaining notes are on the crystal's structure and ground state.", "r²SCAN+U+rVV10 can choose the wrong magnetic order, or give one to a crystal that really has none."], "caution": "Some of these results are doubtful; see the notes after them.", "structure": {"cell": {"a": 6.514, "b": 6.456, "c": 8.947, "alpha": 87.29, "beta": 66.58, "gamma": 62.94}, "sites": [["Cs", "1a", 0, 0, 0], ["Ag", "2i", 0.3353, 0.8211, 0.4974], ["Mn", "1g", 0, 0.5, 0.5], ["Cl", "2i", 0.1711, 0.5683, 0.6901], ["Cl", "2i", 0.1526, 0.7487, 0.3134], ["Cl", "2i", 0.4351, 0.132, 0.3363]], "relaxed_in": "r²SCAN+U+rVV10 (U = 1.7 eV on Mn)", "starting_structure": "a calculated one from the Alexandria database"}, "values": {"sites": {"Cs": {"Vzz_1e21_V_per_m2": -6.99, "asymmetry": 0.27, "isotope": "133Cs", "quadrupole_coupling_size_MHz": 0.579, "highest_NQR_line_MHz": 0.123}, "Ag": {"Vzz_1e21_V_per_m2": -2.74, "asymmetry": 0.57}, "Mn": {"Vzz_1e21_V_per_m2": 2.25, "asymmetry": 0.41, "isotope": "55Mn", "quadrupole_coupling_size_MHz": 18.0, "highest_NQR_line_MHz": 5.22}, "Cl1": {"Vzz_1e21_V_per_m2": 6.13, "asymmetry": 0.79, "Vzz_axis": "towards a neighbouring Ag", "isotope": "35Cl", "quadrupole_coupling_size_MHz": 12.1, "highest_NQR_line_MHz": 6.66}, "Cl2": {"Vzz_1e21_V_per_m2": 6.42, "asymmetry": 0.93, "Vzz_axis": "towards a neighbouring Ag", "isotope": "35Cl", "quadrupole_coupling_size_MHz": 12.7, "highest_NQR_line_MHz": 7.19}, "Cl3": {"Vzz_1e21_V_per_m2": 4.14, "asymmetry": 0.96, "Vzz_axis": "at 44° to its shortest bond (to Ag)", "isotope": "35Cl", "quadrupole_coupling_size_MHz": 8.18, "highest_NQR_line_MHz": 4.68}}}, "ground_state": {"method": "r²SCAN+U+rVV10", "program": "dft", "energy_above_hull_meV_per_atom": 71, "magnetic_order": "antiferromagnetic"}, "notes_on_the_results": {"notes": ["By Löwdin's projections, Cl1's p orbital along the axis of Vzz holds 1.80 electrons, and the two across it 1.89 each on average; Cl2's p orbital along the axis of Vzz holds 1.79 electrons, and the two across it 1.89 each on average; Cl3's p orbital along the axis of Vzz holds 1.80 electrons, and the two across it 1.87 each on average. These counts move charge from anions to cations, so they compare only between sites with like neighbours, and to about 0.03 electron. In our tests an imbalance of under 0.2 electron followed the gradient poorly.", "At Cs, Ag and Mn, a coarser mesh of k-points may change the gradient by up to a quarter, or by 0.04 × 10²¹ V/m² where it is small.", "Where the asymmetry is near 1, Vzz's sign and axis say little.", "The remaining notes are on the crystal's structure and ground state.", "The crystal's relaxation moved far from the starting structure.", "The electrons with a U may settle in several states, and this is the lowest that a search found in this cell.", "The crystal comes out as a metal with its U, which suits insulators: a U favours moments, and an order of charges or orbitals that would open a gap can be missed."]}, "run_times": {"this_property": ["r²SCAN+U+rVV10 single point with electric field gradients, 2 runs (20 atoms, spin-polarised): 2.6 min (160 k-points) and 6.0 min (350 k-points) on 16 vCPUs (Intel Xeon).", "r²SCAN+U+rVV10 single point (20 atoms, 160 k-points, spin-polarised): 71 s on 16 vCPUs (AMD EPYC).", "Together these used 2.6 vCPU-hours."]}}